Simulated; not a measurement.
{"formula": "Zn2Ge2AsP3", "space_group": "C2", "property": "point defect", "of": {"defect": "Al on Ge's site"}, "method": {"name": "HSE06 supercell at one k-point, with the atoms held where r²SCAN left them after a search in PBEsol, and corrected for its size", "program": "VASP 6.6.1, with our DFT code for the band gap and the permittivities, and pydefect 0.10.1 for the correction", "known_error": "Only two deep acceptors' levels were checked, which were 0.06 and 0.13 eV deeper than measured."}, "notes": ["Charges from +1 to −1 were calculated, in a supercell of 48 atoms whose images lie 10.2 Å apart. There, at one mean-value k-point, away from Γ, VASP relaxed eight defect structures with PBEsol, and then, with r²SCAN, the best at each charge that the defect held. A relaxation stops, often at its first step in the second functional, once it is predicted to gain under 4 meV more in the first or 8 meV in the second, and that gain is counted. One that runs out of steps may have up to 50 meV left. The size correction (after Kumagai and Oba) uses a static permittivity of 12.6 to 13.0 by axis.", "Only the nearest neighbours are listed, so longer bonds may be left out.", "A shallow level's depth isn't the hybrid's own, since the model takes its mass and permittivity from the study in r²SCAN.", "The remaining notes are on the crystal's structure and ground state.", "The gap in r²SCAN is typically 20 to 30% too narrow, by our tests."], "caution": "Some of these results are doubtful; see the notes after them.", "structure": {"cell": {"a": 12.142, "b": 5.493, "c": 5.511, "beta": 116.76}, "sites": [["Zn", "4c", 0.1291, 0, 0.8699], ["Ge", "4c", 0.1263, 0.5134, 0.381], ["As", "2a", 0, 0.2564, 0], ["P", "2b", 0, 0.7553, 0.5], ["P", "4c", 0.2501, 0.2594, 0.7441]], "relaxed_in": "r²SCAN", "starting_structure": "a calculated one from the Open Quantum Materials Database"}, "values": {"host_band_gap_eV": 1.8, "stable_charges": [0, -1], "transition_levels": [{"charges": "0/-1", "above_valence_band_eV": 0.02, "below_conduction_band_eV": 1.77, "kind": "shallow acceptor"}]}, "ground_state": {"method": "r²SCAN", "program": "our DFT code", "energy_above_hull_meV_per_atom": 4, "magnetic_order": "none"}, "notes_on_the_results": {"notes": ["VASP then ran HSE06 on two of the defect's structures and on the perfect cell, with the atoms held. Those are the states that were stable in r²SCAN or might become so, and the hybrid hasn't tested any other charge. The valence-band top is the perfect cell's highest level, moved by r²SCAN's step from its k-point to the true top, and the gap of 1.8 eV is HSE06's by our DFT code.", "As the Fermi level rises through the gap, the defect's charge goes from 0 to −1. (0/−1) is shallow: no deeper state of its hole was found, and a hydrogen-like model with a calculated band mass of 0.28 free-electron masses binds it by roughly 0.023 eV. No positive state was found to be stable in the gap.", "Counting from the valence-band top, the study from r²SCAN's energies, in the same gap, has (0/−1) shallow, about 0.023 eV from the valence-band top by a hydrogen-like model.", "At a charge of −1, it has 3 P at 2.34 Å and 1 As at 2.42 Å, where Ge had 3 P at 2.34 Å and 1 As at 2.42 Å.", "In HSE06 some of the charge is in a band at a charge of 0, so that state is left out.", "These further numbers aren't settled. A state at a charge of 0 isn't counted, since some of the charge is in a band. If it is counted, then by HSE06's own states, at 0 and −1, (0/−1) lies 0.10 eV above the valence-band top. The energy of so spread a hole depends on the cell. At its one k-point, the perfect crystal's highest filled level lies 0.22 eV below the valence-band top, and the hole gains up to 0.13 eV by exchange with itself."]}, "run_times": {"this_property": ["Our DFT code, r²SCAN single point (8 atoms, 60 k-points): 5 s on 4 vCPUs (AMD EPYC 9R45).", "Our DFT code, HSE06 single point with band energies (8 atoms, 5×5×5 k-mesh, bands at 4 k-points): 97 s on 16 vCPUs (AMD EPYC).", "Our DFT code, r²SCAN single point with band energies (8 atoms, 128 k-points, bands at 4 k-points): 7 s on 4 vCPUs (AMD EPYC 9R45).", "Our DFT code, r²SCAN DFPT Γ-point phonons, permittivity and Born charges with their ground state (8 atoms, 96 k-points, 384-point k-mesh for the density and further k-points of its own for the field's response): 97 s on 16 vCPUs (AMD EPYC).", "pydefect, finite-size charge corrections, 8 runs: 2 to 3 s each on 4 vCPUs (AMD EPYC), summing to 18 s.", "Its runs, timed or not, include those on the perfect crystal, and the semilocal search for the defect's structures."]}}